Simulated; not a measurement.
{"formula": "V2O3", "space_group": "R-3c", "property": "surface energy and work function", "of": {"face": "(0 0 0 1)", "termination": "V, with 3 O at 0.98 Å beneath it as cut"}, "method": {"name": "r²SCAN on a slab", "program": "dft", "known_error": "In our r²SCAN tests on four faces of Fe and Ni, work functions were 0.25 to 1.0 eV too low, and Fe's mean surface energy matched measurement; other magnets' are untested."}, "notes": ["The slab was started in the crystal's magnetic order, and no other was tried at the face.", "The surface stress is rough: in our test on one face of a metal, it went from 0.8 to 1.9 N/m with the mesh and the thickness.", "The moments are sizes, for each element's outermost atoms, however deep those lie. Each is within a sphere whose radius is about 0.4 of its atom's shortest bond, so a change in that bond at the face changes the value by that alone.", "The cut breaks 28.2 V–O (2.02 to 2.08 Å) bonds per nm², for the two new faces together.", "The slab's atoms weren't shaken in DFT, so any distortion that orders the orbitals at the face may have been missed. In our tests with a U on six faces whose ions have a choice of orbitals, shaking lowered two surface energies, by 12 and 23%.", "The slab is bare and stoichiometric. A learned potential (PET-OMat) chose its cut and starting positions, from which r²SCAN relaxed it. A reconstruction may have been missed, and no other thickness was tried.", "The remaining notes are on the crystal's structure and ground state.", "Without a U, r²SCAN can turn an insulating oxide or halide with moments into a metal.", "r²SCAN can give a metal moments that are too large, or that the real one lacks, and can choose the wrong order."], "caution": "Some of these results are doubtful; see the notes after them.", "structure": {"cell": {"a": 4.958, "c": 13.96}, "sites": [["V", "12c", 0, 0, 0.1539], ["O", "18e", 0.3124, 0, 0.25]], "relaxed_in": "r²SCAN", "starting_structure": "a measured one from the Crystallography Open Database", "slab": {"atoms": 60, "thickness_A": 14.0, "surface_cell": {"a": 4.99, "b": 8.53, "gamma": 90.0}}}, "values": {"surface_energy_J_per_m2": 1.57, "work_function_eV": 3.4, "tensile_surface_stress_averaged_over_directions_N_per_m": -1.7, "outer_atoms_move_out_from_slab_middle_A": {"V": -0.52}, "moment_within_spheres_of_topmost_atoms_μB": {"V": 0.8}, "their_moment_within_spheres_in_the_crystal_μB": {"V": 1.37}}, "measured": ["Measured on V2O3 (R-3c): work function 4.9 eV (average for clean surface).", "Measured on V2O3 (R-3c): work function 4.9 eV (photoemission spectroscopy)."], "ground_state": {"method": "r²SCAN", "program": "dft", "energy_above_hull_meV_per_atom": 0, "magnetic_order": "antiferromagnetic", "kind_of_order_is_decided_in_this_method": false}, "notes_on_the_results": {"notes": ["In r²SCAN+U (U = 1 eV on V) the crystal has a gap of 0.77 eV. Here it's relaxed and cut without the U, since our slabs can't be started from the orbitals that it fills with one. The slab's d or f electrons may still have settled in other orbitals than the crystal's, which isn't checked directly.", "The remaining notes are on the crystal's structure and ground state.", "The magnetic order is undecided, since the states that were compared may fill their orbitals differently.", "In its magnetic order, a distortion strains the crystal by up to 1.6% and shifts atoms by up to 0.04 Å, which is averaged out in the structure that is given."]}, "run_times": {"this_property": ["The learned potential PET-OMat, first guess at the structure, which DFT may not use (20 atoms): 11 s on 4 vCPUs (AMD EPYC).", "The learned potential PET-OMat, screening and relaxations of candidate slabs, 4 runs: from 44 s (at most 96 atoms, 1 face) to 5.5 min (at most 159 atoms, 5 faces) on 16 vCPUs (AMD EPYC), summing to 11 min.", "r²SCAN relaxation in a fixed cell, 3 runs (spin-polarised, cell with vacuum): from 7.7 min (40 atoms, 56 k-points, 5 steps) to 45 min (60 atoms, 35 k-points, 20 steps) on 16 vCPUs (AMD EPYC), summing to 67 min.", "r²SCAN single point, 6 runs (spin-polarised): from 75 s (20 atoms, 1,078 k-points) to 16 min (60 atoms, 70 k-points, cell with vacuum) on 16 vCPUs, summing to 32 min.", "r²SCAN single point with band energies (60 atoms, 70 k-points, bands at 29 k-points, spin-polarised, cell with vacuum): 20 min on 16 vCPUs (Intel Xeon).", "Together these used 35 vCPU-hours.", "These runs were for 3 cuts of its faces together."]}}